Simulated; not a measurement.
{"formula": "Mg3N2", "space_group": "R-3c", "property": "effective masses", "method": {"name": "r²SCAN without spin–orbit coupling or phonons, as the bare bands' conductivity masses, averaged over each edge's carriers at 300 K", "program": "The DFT code and BoltzTraP2 26.3.1", "known_error": "In our tests against HSE06 with spin–orbit coupling, r²SCAN's mean masses were 8% off for the electrons of 12 semiconductors and 13% off for the holes of nine, which were mostly too light."}, "notes": ["A carrier's mass is the harmonic mean over directions.", "The distance to the next band is the least at one k-point, among the states within 0.1 eV of the edge.", "The remaining notes are on the crystal's structure and ground state.", "The gap in r²SCAN is typically 20 to 30% too narrow, by our tests."], "caution": "The crystal's structure or ground state is in some doubt; see the notes after the results.", "structure": {"cell": {"a": 5.386, "c": 14.277}, "sites": [["Mg", "18e", 0.2988, 0, 0.25], ["N", "12c", 0, 0, 0.1449]], "relaxed_in": "r²SCAN", "starting_structure": "a calculated one from the Alexandria database"}, "values": {"electron_mass_mₑ": 0.21, "electron_masses_by_direction_mₑ": {"in the ab plane": 0.25, "along c": 0.17}, "electron_density_of_states_mass_mₑ": 0.21, "effective_density_of_conduction_states_at_300_K_per_cm3": 2.4e+18, "conduction_bottom_at": "Γ", "distance_to_the_next_conduction_band_eV": 3.09, "hole_mass_mₑ": 0.92, "hole_masses_by_direction_mₑ": {"in the ab plane": 4.8, "along c": 0.35}, "hole_density_of_states_mass_mₑ": 1.9, "effective_density_of_valence_states_at_300_K_per_cm3": 6.8e+19, "valence_top_at": "Γ", "distance_to_the_next_valence_band_eV": 0.26}, "ground_state": {"method": "r²SCAN", "program": "dft", "energy_above_hull_meV_per_atom": 56, "magnetic_order": "none"}, "notes_on_the_results": {"notes": ["The remaining notes are on the crystal's structure and ground state.", "The crystal lies 56 meV per atom above another structure of this formula, one from the Materials Project in space group Ia-3."]}, "run_times": {"this_property": ["r²SCAN single point with band energies, 2 runs (10 atoms, 108 k-points): 7 s (bands at 154 k-points) and 8 s (bands at 55 k-points) on 4 vCPUs (AMD EPYC).", "r²SCAN single point with band energies, 4 runs (10 atoms, 108 k-points): from 6 s (bands at 261 k-points) to 7 s (bands at 285 k-points) on 16 vCPUs (AMD EPYC), summing to 25 s.", "BoltzTraP2, band interpolation and Boltzmann transport (10 atoms, 5 bands, 727 irreducible k-points): 30 s on 4 vCPUs (Intel Xeon).", "Together these used 9.7 vCPU-minutes."]}}